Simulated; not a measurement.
{"formula": "Ce4Rh12Si", "space_group": "Im-3m", "property": "band gap", "method": {"name": "HSE06, without phonons or spin–orbit coupling", "program": "dft", "known_error": "In our tests HSE06 closed several narrow gaps, of up to 0.3 eV, and an optical one of 0.75 eV. A zero can also be false where the real crystal has a lower symmetry."}, "notes": ["The remaining notes are on the crystal's structure and ground state.", "r²SCAN leaves the 4f electron of trivalent Ce at the Fermi level, which can make an insulator a metal. A partly filled 4f shell has several states in r²SCAN, and a calculation can end in one that is up to 0.1 eV per atom above the lowest."], "values": {"band_gap_eV": 0.0}, "structure": {"cell": {"a": 8.244}, "sites": [["Ce", "8c", 0.25, 0.25, 0.25], ["Rh", "12d", 0.25, 0, 0.5], ["Rh", "12e", 0.2789, 0, 0], ["Si", "2a", 0, 0, 0]], "relaxed_in": "r²SCAN", "starting_structure": "a calculated one from the Materials Project"}, "ground_state": {"method": "r²SCAN", "program": "dft", "energy_above_hull_meV_per_atom": 0, "band_gap_eV": 0.0, "magnetic_order": "none"}, "run_times": {"this_property": ["HSE06 single point with band energies (17 atoms, 4×4×4 k-mesh, bands at 6 k-points): 3.3 min on 16 vCPUs (AMD EPYC)."]}}